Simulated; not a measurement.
{"step": "Mo(N(CH3)2)3(NH3)* → Mo(N(CH3)2)3* + NH3*", "face": "β-Mo₂N(001)", "about": "Part of a network of reactions for the thermal atomic layer deposition of Mo2N on itself. The slab was cut from the crystal at rev-vdW-DF2's lattice (a = 4.244, c = 7.987 Å), and is 10.3 Å thick, with its lowest 67% of atoms held and Mo and N outermost. In rev-vdW-DF2 it had the lowest surface energy of 12 endings with the film's own formula, of 8 low-index faces that aren't polar, each in its smallest cell. In rev-vdW-DF2's tests of this slab with Cl, CO and an adatom, a finer k-mesh than the energies' moved an energy of adsorption by up to 0.03 eV (1.3%), a wider cell (where the site was the same) by 0.01 eV (0.4%), and more held layers by 0.01 eV (0.6%), where the percentages are of those energies' mean size. In rev-vdW-DF2 3.5% of the bulk crystal's phonon modes are imaginary, down to 125i cm⁻¹, so it may distort, though this slab didn't. By that functional's static energies this ending would take up more N wherever the film is stable, so a lone fragment here binds to a face that would probably be partly covered. Vibrations are taken on a rigid slab, so by the reduced mass the stretch of a bond to one of its N, other than H's, can be a quarter or more too low. The film is taken to be this form of the crystal, though it may grow in another, or be amorphous.", "method": "Plane-wave PAW DFT in our DFT code. rev-vdW-DF2 made the structures and vibrations, from starts that learned potentials proposed, and r²SCAN+rVV10, optB88-vdW and RPBE are single points on those structures. optB88-vdW is close kin to rev-vdW-DF2, so their agreement shows little, and RPBE has no dispersion, so it binds large fragments too weakly. A star marks what is adsorbed. Each fragment is alone in its cell on a clean face, where a film that grows is crowded and rough. Energies are electronic, with no zero-point energy unless they say so. The slab is Mo108N54, with its lowest 108 atoms held, in a cell of 1.62 nm² by 30 Å, with a dipole correction. Its k-mesh is 2×2 shifted for structures and 2×2 shifted for energies, which are extrapolated from a Gaussian smearing of 0.2 eV. Each energy had a search for lower electronic states. rev-vdW-DF2's also tested for a magnet, and the other methods have spin only where it found one. Wavenumbers are with the slab held still, so by the reduced mass the stretch of a bond to one of its atoms is too low, by up to about half where that atom is much the lighter. Reactants and products are each at their lowest found, and apart, from runs that aren't among those timed here. Atoms count as bonded within 1.22 times the sum of their covalent radii plus 0.1 Å, and hollows of different stacking aren't told apart.", "search": "The learned potential PET-MAD began 18 scans and 40 guesses with the bonds half made, and refined the lowest, which it also tried at 24 other places. Another learned potential climbed from 32 copies of the lowest tops. DFT tried 2 of the lowest paths, and a lower one may exist. Moves between sites and conformers are taken to be faster than the step. One calculator jumped between all these structures, which is the likely cause of any warning on its trajectory's energy.", "known_errors": ["Against 15 barriers of small molecules on Ru, Rh, Ir and NiAl, derived from measurements (three are those of functionals that match molecular beams, one of them RPBE), the mean absolute error was 0.41 eV (46% of the mean size) in rev-vdW-DF2, 0.50 (55%) in r²SCAN+rVV10, 0.35 (39%) in optB88-vdW and 0.16 (18%) in RPBE. On average rev-vdW-DF2 put the 7 from the gas 0.56 eV (77%) too low, the 5 splittings on the surface 0.29 eV (31%) too low and the 3 recombinations 0.28 eV (22%) too high. In rev-vdW-DF2, 29 differences between them of over 0.2 eV (0.87 on average) were 58% off, and 86% had the right sign. So rev-vdW-DF2 missed our pass mark (0.2 eV and 25%, with differences under 50% off and 85% right in sign). RPBE met it. Trends between faces are barely tested. No measured case had a halogen, a precursor or a large ligand, or was on Mo or a silicide.", "In all 26 whole reactions that were checked against tabulated enthalpies (of metal halides, carbonyls and RuO₄), all four methods put the way from the gaseous precursor to the film too far uphill, by a mean 1.6 to 1.9 eV a molecule (47% to 57% of the mean size). Their spread doesn't show this error, and how it's shared among the steps is unknown.", "A random 162 steps were searched again on PET-MAD alone, about three times as hard and from another seed. In rev-vdW-DF2 its top was over 0.1 eV lower (about 14% of a typical barrier) in 24, and that much higher in 11. Only 10 of the lower ones were converged saddles that lead to the products, and those were at most 0.5 eV lower.", "As a test of the program alone, VASP made r²SCAN+rVV10 single points on the same structures for 1099 steps of smaller fragments without spin. Its barriers differed from our DFT code's by a mean 0.004 eV (0.6% of their mean size), and by at most 0.03."], "outcome": "The top is a saddle that was converged on DFT's forces, with a negative curvature along its mode. DFT relaxations from its two sides gave the structures before and after it. Those could stop at 0.05 eV/Å, so either may be a shelf and no true minimum.", "top_above_the_reactants_eV": {"rev-vdW-DF2": 0.73, "r²SCAN+rVV10": 0.79, "optB88-vdW": 0.62, "RPBE": 0.27, "range": "0.52 eV, 86% of their mean size (0.17 eV without RPBE)"}, "reaction_energy_eV": {"rev-vdW-DF2": -1.09, "r²SCAN+rVV10": -0.99, "optB88-vdW": -1.13, "RPBE": -1.59, "range": "0.60 eV, 50% of their mean size (0.14 eV without RPBE)", "signs": "agree"}, "rates": {"about": "By transition-state theory, at kT/h over the highest in free energy of the top and the two sides, with no tunnelling, diffusion or count of equivalent paths. Where two fragments meet, a constant is per site, and is to be multiplied by both coverages. The adsorbate's atoms vibrate harmonically on a rigid slab, with imaginary modes and those under 50 cm⁻¹ raised to that, which understates the entropy of what is loosely bound.", "°C": [200, 300, 400], "forward": {"rev-vdW-DF2_zero_point_change_to_the_top_eV": -0.01, "rev-vdW-DF2_prefactor_over_the_top_at_300_°C_per_s": "1.3e+13", "log10_rate_constant_per_s": {"rev-vdW-DF2": [5.3, 6.7, 7.7], "r²SCAN+rVV10": [4.8, 6.3, 7.3], "optB88-vdW": [6.5, 7.7, 8.6], "RPBE": [10.3, 10.8, 11.2], "range": [5.5, 4.5, 3.9], "range_without_RPBE": [1.7, 1.4, 1.3]}}, "backward": {"rev-vdW-DF2_zero_point_change_to_the_top_eV": -0.03, "rev-vdW-DF2_prefactor_over_the_top_at_300_°C_per_s": "6.8e+11", "log10_rate_constant_per_s": {"rev-vdW-DF2": [-7.3, -3.9, -1.6], "r²SCAN+rVV10": [-6.8, -3.5, -1.2], "optB88-vdW": [-6.5, -3.3, -1.1], "RPBE": [-7.7, -4.3, -1.9], "range": [1.2, 1.0, 0.8], "range_without_RPBE": [0.8, 0.6, 0.5]}}}, "in_rev-vdW-DF2": {"apart": {"Mo(N(CH3)2)3(NH3)*": "Mo to 4 Mo; N to 1 Mo (×3)", "Mo(N(CH3)2)3*": "Mo to 4 Mo; N to 1 Mo (×2)", "NH3*": "N to 1 Mo"}, "along_the_path": {"before": {"eV_against_the_top_on_the_structures_mesh": -0.14, "parting_Mo1–N29_Å": 2.32, "bonded": "Mo to 3 Mo and 1 N; N to 1 Mo (×2)"}, "top": {"eV_against_the_top_on_the_structures_mesh": 0.0, "parting_Mo1–N29_Å": 2.8, "bonded": "Mo to 3 Mo and 1 N; N to 1 Mo (×2)"}, "after": {"eV_against_the_top_on_the_structures_mesh": -1.62, "parting_Mo1–N29_Å": 4.02, "bonded": "Mo to 3 Mo and 1 N; N to 1 Mo (×3)"}}, "at_the_top": {"bonds_to_the_slab_Å": {"Mo1–N(s)": [2.29], "Mo1–Mo(s)": [2.35, 3.14, 3.15], "N6–Mo(s)": [2.17], "N24–Mo(s)": [2.21]}, "own_bonds_Å": {"Mo1–N6": 2.21, "C2–N6": 1.47, "N6–C7": 1.48, "Mo1–N15": 1.98, "C11–N15": 1.45, "N15–C16": 1.45, "Mo1–N24": 2.21, "C20–N24": 1.47, "N24–C25": 1.47}, "bader_charge_e": -0.18, "bader_charges_e": {"Mo1": 1.29, "C2": 0.31, "N6": -1.08, "C7": 0.3, "C11": 0.33, "N15": -1.05, "C16": 0.34, "C20": 0.31, "N24": -1.09, "C25": 0.32, "N29": -1.02}, "work_function_eV": {"clean": 4.16, "with_it": 3.21}, "d_band_centre_of_the_bonded_atoms_when_clean_eV": -0.33, "largest_move_of_a_slab_atom_Å": 0.21, "wavenumbers_cm-1": "187i 54 58 81 88 121 125 139 161 165 176 191 201 220 229 237 241 245 249 263 272 280 287 288 300 314 326 346 356 377 436 439 484 491 513 525 895 898 928 992 994 1022 1054 1059 1062 1085 1089 1093 1104 1115 1119 1141 1169 1180 1216 1367 1370 1374 1381 1391 1395 1400 1407 1413 1414 1420 1425 1429 1432 1434 1436 1441 1455 1587 1606 2842 2846 2848 2859 2870 2876 2880 2897 2898 2907 2932 2956 2957 2969 2973 2982 3000 3019 3247 3369 3406", "structure_Å": "Mo1 0.00 0.00 1.86; C2 1.94 -2.34 2.68; H3 2.95 -2.79 2.64; H4 1.27 -3.05 2.18; H5 1.65 -2.24 3.74; N6 1.95 -1.04 2.00; C7 3.02 -0.24 2.64; H8 3.99 -0.73 2.48; H9 3.06 0.77 2.20; H10 2.86 -0.14 3.72; C11 1.03 2.37 3.57; H12 2.08 2.40 3.91; H13 0.44 2.97 4.30; H14 0.98 2.86 2.58; N15 0.54 1.00 3.48; C16 0.52 0.36 4.78; H17 0.20 -0.69 4.69; H18 -0.20 0.87 5.46; H19 1.51 0.39 5.28; C20 -1.56 -2.48 2.62; H21 -2.44 -3.14 2.58; H22 -0.75 -2.98 2.07; H23 -1.24 -2.38 3.68; N24 -1.87 -1.16 2.04; C25 -3.02 -0.65 2.81; H26 -3.82 -1.41 2.81; H27 -3.44 0.25 2.34; H28 -2.75 -0.44 3.86; N29 -1.84 2.00 2.53; H30 -2.78 2.23 2.19; H31 -1.26 2.84 2.41; H32 -1.93 1.87 3.55; Mo(s) 0.02 1.09 -0.22; N(s) 0.00 -1.31 -0.02; Mo(s) -2.15 -1.10 -0.15; Mo(s) 2.17 -1.08 -0.16"}}, "notes": ["Whatever has over nine atoms other than H is in a wider cell than the rest. Each energy is taken against its own cell's clean slab."], "doubts": ["Some of these results are doubtful; see the notes after them."], "notes_on_the_results": {"doubts": ["NH3* had the program's warning on its electronic state: density in vacuum."]}, "run_times": ["a search for a fragment's poses with the learned potential PET-MAD (194 atoms): 1,858 s on 16 vCPUs (Intel Xeon).", "a search for a step's saddles with the learned potential PET-MAD (194 atoms): 3,033 s on 16 vCPUs (Intel Xeon).", "rev-vdW-DF2 search for a saddle and its ends in our DFT code, with the learned potential PET-MAD choosing the steps, 2 runs (194 atoms): 2,147 to 3,090 s each on 16 vCPUs (AMD EPYC).", "rev-vdW-DF2 relaxation of a slab in our DFT code (162 atoms): 446 s on 16 vCPUs (Intel Xeon).", "rev-vdW-DF2 single point on a slab in our DFT code, with a search for lower electronic states, 3 runs (162 to 194 atoms): 199 to 941 s each on 16 vCPUs (AMD EPYC, Intel Xeon).", "r²SCAN+rVV10 single point on a slab in our DFT code, with a search for lower electronic states, 2 runs (162 to 194 atoms): 519 to 739 s each on 16 vCPUs (AMD EPYC, Intel Xeon).", "optB88-vdW single point on a slab in our DFT code, with a search for lower electronic states, 2 runs (162 to 194 atoms): 121 to 149 s each on 16 vCPUs (AMD EPYC).", "RPBE single point on a slab in our DFT code, with a search for lower electronic states, 2 runs (162 to 194 atoms): 101 to 104 s each on 16 vCPUs (AMD EPYC, Intel Xeon).", "searches for saddles and their ends with a learned potential, and not DFT (194 atoms): 45 s on one shared H100.", "rev-vdW-DF2 force constants of an adsorbate by finite differences in our DFT code, 6 runs (194 atoms): 1,668 to 3,225 s each on 16 vCPUs (AMD EPYC, Intel Xeon)."]}